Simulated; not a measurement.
{"formula": "NbV3Se2S6", "space_group": "Pmm2", "property": "orbital make-up of the electronic states", "method": {"name": "r²SCAN+rVV10, with Löwdin's projections of the states", "program": "our DFT code", "known_error": "In our tests on 61 crystals, our DFT code and VASP agreed within 0.05 eV on a centre and 1 point on a share nine times in ten, but another choice of orbitals often changes a share by 10 to 60% of itself, and typically moves a centre by 0.1 eV, or by 0.3 for an early metal's d and 0.7 for a metal's p."}, "notes": ["Our DFT code projects the states on free atoms' orbitals, made orthogonal by Löwdin's method, and our own script averages over energy, so counts and shares are approximate.", "A shell's centre is the mean energy of the middle 80% of its filled states, over all its element's atoms, and its marks are the means around their 10% and 90% points. Its count includes its share of the bonds, so a formally empty shell has one too.", "Energies are from the Fermi level, and states are counted down to −17 eV. A shell may have gaps between its marks, so its centre is a mean and needn't be a level. Weight in a distant band can pull a mark far out, and the centre too.", "Densities of states are of both spins, and are converged to about 5%, except beside narrow peaks and in dips. Those at the Fermi level are averaged over about 0.1 eV, so beside a steep edge they take in its tail.", "The rest of the states lies in shells that aren't named, such as most elements' outer s, or in no orbital, as between the atoms. Most metals' empty p shells aren't projected on, so their neighbours' counts and shares take in part of that weight.", "These states are calculated without spin–orbit coupling, which would split Se 4p.", "The remaining notes are on the crystal's structure and ground state.", "r²SCAN+rVV10 can give a metal moments that are too large, or that the real one lacks, and can choose the wrong order."], "caution": "The crystal's structure or ground state is in some doubt; see the notes after the results.", "structure": {"cell": {"a": 3.264, "b": 12.424, "c": 5.642}, "sites": [["Nb", "1a", 0, 0, 0], ["V", "1b", 0, 0.5, 0.3429], ["V", "1c", 0.5, 0, 0.4992], ["V", "1d", 0.5, 0.5, 0.8271], ["Se", "2g", 0, 0.3723, 0.0021], ["S", "2g", 0, 0.1213, 0.3411], ["S", "2h", 0.5, 0.1247, 0.8239], ["S", "2h", 0.5, 0.3815, 0.5014]], "relaxed_in": "r²SCAN+rVV10", "starting_structure": "a calculated one, made by putting other elements into a structure from the Materials Project or the Crystallography Open Database and relaxing it with the learned potential PET-OMat"}, "values": {"filled_shells": {"Nb 4d": {"electrons_per_atom": 4.0, "centre_eV": null, "lower_mark_eV": null, "upper_mark_eV": -1.1}, "V 3d": {"electrons_per_atom": 3.8, "centre_eV": -2.43, "lower_mark_eV": -6.2, "upper_mark_eV": -0.7}, "Se 4p": {"electrons_per_atom": 4.3, "centre_eV": -2.93, "lower_mark_eV": -5.2, "upper_mark_eV": -1.1}, "S 3p": {"electrons_per_atom": 4.4, "centre_eV": -3.29, "lower_mark_eV": -5.4, "upper_mark_eV": -1.4}}, "states_at_the_fermi_level_per_eV_per_atom": 0.12, "mean_states_per_eV_per_atom_in_ranges_from_the_fermi_level": {"−1.5 to 0 eV": 0.56, "−0.3 to 0 eV": 0.077, "0 to 0.3 eV": 0.26, "0 to 1.5 eV": 0.46}, "shares_at_the_fermi_level_percent": {"Nb 4d": 38, "V 3d": 34, "S 3p": 20, "Se 4p": 2, "the rest": 7}, "states_at_the_fermi_level_per_eV_per_atom_of_its_element": {"Nb 4d": 0.53, "V 3d": 0.16, "Se 4p": 0.012, "S 3p": 0.046}}, "ground_state": {"method": "r²SCAN+rVV10", "program": "our DFT code", "energy_above_hull_meV_per_atom": 57, "magnetic_order": "ferrimagnetic", "kind_of_order_is_decided_in_this_method": false}, "notes_on_the_results": {"notes": ["Part of Nb 4d lies far down, among the s bands, which pull its lower mark down to −10.0 eV, and can pull its centre too, which comes out at −3.81 eV, so neither is given as a value.", "Within 1.5 eV of the Fermi level the density of states, per eV and atom and averaged over about 0.1 eV, is highest (1.18) at −1.45 eV. Within 1.5 eV of the Fermi level it is lowest (0.075) at −0.10 eV.", "The remaining notes are on the crystal's structure and ground state.", "The magnetic order is undecided, since the lowest states are too close to rank with confidence.", "The ground state's bands, in r²SCAN+rVV10, touch or overlap only slightly, and that functional can close a real gap."]}, "run_times": {"this_property": ["Our DFT code, r²SCAN+rVV10 single point with density of states (12 atoms, 231 k-points, 1,440-point k-mesh for the density of states, spin-polarised): 2.1 min on 16 vCPUs (AMD EPYC)."]}}